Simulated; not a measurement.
{"formula": "PtCu5Al6", "space_group": "Immm", "property": "relaxed structure and formation energy", "method": {"name": "r²SCAN", "program": "dft", "known_error": "On alloys and other crystals with few anions or none in our tests, it missed measured formation enthalpies by 0.05 eV per atom and volumes by 1.5% on average. Its competing phases and elements may have used any of our builds. Put on one zero, their energies agreed within 0.13 meV per atom in nine of ten, but about one magnetic run in fifty ended in another state."}, "notes": ["A learned potential took the relaxation's first steps, and DFT finished it. No distortion of lower symmetry was looked for, except any that an order of spins or orbitals brings, so the crystal may be unstable against one.", "The values with spin–orbit coupling rest on a further run, with no atom moved. All the others leave it out.", "The hull is built from a list of measured and predicted phases of these elements, in the same method. Most of those were relaxed by a learned potential and then loosely by DFT, which in a few left the potential's cell as it was.", "In our tests the cohesive energies of 22 transition metals missed by 0.4 eV per atom on average, and a compound carries its elements' errors in proportion.", "The states at the Fermi level are averaged over about 0.1 eV.", "A label such as Cu1 counts that element's sites, in the structure's order.", "The formation energy is relative to fcc Pt, fcc Cu and fcc Al.", "Our list of phases has no other structure of this formula, so none was compared."], "values": {"formation_energy_eV_per_atom": -0.349, "energy_above_hull_meV_per_atom": 69, "cohesive_energy_eV_per_atom": 4.24, "band_gap_eV": 0.0, "states_at_fermi_level_per_eV_per_atom": 0.21, "unenhanced_sommerfeld_coefficient_mJ_per_K2_per_mol_of_atoms": 0.48, "density_g_per_cm3": 7.09, "volume_Å3_per_atom": 13.16, "magnetic_order": "none", "formation_energy_with_spin_orbit_eV_per_atom": -0.345, "band_gap_with_spin_orbit_eV": 0.0, "states_at_fermi_level_with_spin_orbit_per_eV_per_atom": 0.21, "dimensions_of_bonding": 3, "is_polar": false, "nearest_neighbours_Å": {"Cu–Al": 2.52, "Pt–Al": 2.6}, "neighbours": {"Pt": "8 Al (4 at 2.60 and 4 at 2.61 Å) and 6 Cu (2 at 2.93 and 4 at 3.01 Å)", "Cu1": "8 Al (4 at 2.56 and 4 at 2.58 Å), 2 Pt at 2.93 Å and 4 Cu at 3.00 Å", "Cu2": "8 Al (2 at 2.55, 2 at 2.56 and 4 at 2.57 Å) and 6 Cu (2 at 2.93, 2 at 2.98 and 2 at 3.00 Å)", "Cu3": "8 Al (2 at 2.52, 4 at 2.59 and 2 at 2.61 Å), 4 Cu (2 at 2.93 and 2 at 2.98 Å) and 2 Pt at 3.01 Å", "Al1": "6 Cu (2 at 2.55, 2 at 2.56 and 2 at 2.61 Å), 2 Pt at 2.61 Å and 6 Al (1 at 2.85, 1 at 3.01 and 4 at 3.02 Å)", "Al2": "7 Cu at 2.52 to 2.59 Å, 1 Pt at 2.60 Å and 6 Al at 2.89 to 3.02 Å"}, "lowest_mixture_of_other_formulas": [{"formula": "CuAl", "space_group": "C2/m", "share_of_atoms": 0.533, "formation_energy_eV_per_atom": -0.238, "structure_is_from": "the Materials Project"}, {"formula": "PtAl2", "space_group": "Fm-3m", "share_of_atoms": 0.25, "formation_energy_eV_per_atom": -0.966, "structure_is_from": "the Materials Project"}, {"formula": "Cu9Al4", "space_group": "P-43m", "share_of_atoms": 0.217, "formation_energy_eV_per_atom": -0.23, "structure_is_from": "the Materials Project"}], "energy_above_that_mixture_meV_per_atom": 69}, "structure": {"cell": {"a": 4.255, "b": 5.862, "c": 12.665}, "sites": [["Pt", "2a", 0, 0, 0], ["Cu", "2d", 0.5, 0, 0.5], ["Cu", "4i", 0, 0, 0.3332], ["Cu", "4j", 0.5, 0, 0.1679], ["Al", "4h", 0, 0.243, 0.5], ["Al", "8l", 0, 0.2534, 0.1689]], "relaxed_in": "r²SCAN", "before_relaxation": {"source": "a calculated one from the Alexandria database", "space_group": "Immm", "cell": {"a": 4.164, "b": 6.269, "c": 12.47}, "sites": [["Pt", "2a", 0, 0, 0], ["Cu", "2d", 0.5, 0, 0.5], ["Cu", "4i", 0, 0, 0.333], ["Cu", "4j", 0.5, 0, 0.1692], ["Al", "4h", 0, 0.2435, 0.5], ["Al", "8l", 0, 0.2533, 0.1681]]}}, "notes_on_the_results": {"notes": ["No lower state came from starting with parallel spins."]}, "run_times": {"relaxation_and_ground_state": ["The learned potential PET-MAD, first guess at the structure, which DFT may not use (12 atoms): 13 s on 4 vCPUs (AMD EPYC).", "r²SCAN single point, 5 runs (12 atoms): from 9 s (192 k-points, light settings) to 22 s (576 k-points) on 4 vCPUs (AMD EPYC), summing to 72 s.", "r²SCAN relaxation, 2 runs (12 atoms): 12 s (243 k-points, 8 steps) and 15 s (576 k-points, 5 steps) on 16 vCPUs (AMD EPYC).", "r²SCAN single point with band energies (12 atoms, 320 k-points, bands at 233 k-points): 12 s on 16 vCPUs (AMD EPYC).", "r²SCAN single point with density of states (12 atoms, 135 k-points, 1,080-point k-mesh for the density of states): 8 s on 16 vCPUs (AMD EPYC).", "r²SCAN+SOC single point with density of states (12 atoms, 135 k-points, 1,080-point k-mesh for the density of states): 24 s on 16 vCPUs (AMD EPYC).", "Together these used 25 vCPU-minutes."]}}